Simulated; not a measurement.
{"formula": "Ag2CdSiSe4", "space_group": "I-42m", "property": "large polarons", "method": {"name": "r²SCAN+rVV10, by Fröhlich's model and Feynman's solution of it, from the band masses, the Born charges and the vibrations at Γ, with the response to a field in r²SCAN", "program": "dft", "known_error": "In our tests on six simple semiconductors and halides, the electrons' coupling lay within 20% of the value that follows from measurements in five (listed by Devreese, arXiv:cond-mat/0004497) and was half of it in CuCl (whose measured phonon we took from memory), and holes, edges of d or f bands and compounds of Pb, Bi or Po weren't tested."}, "notes": ["Spin–orbit coupling is left out. Where an edge is made of the levels of Se, other than s levels, it can change that carrier's mass severalfold, and the other values change with the mass.", "Masses are in electron masses, at the polar phonons' energy from each band edge, and α is the Fröhlich coupling. The model leaves out short-range forces, which can trap a carrier whatever its α.", "Here k is in the reciprocal vectors of the cell that is given.", "The remaining notes are on the crystal's structure and ground state.", "Another structure of this formula, one from our own calculations in space group I-4, lies 12 meV per atom below the crystal.", "r²SCAN+rVV10 puts Cu's and Ag's filled d levels too high, so such a compound's gap is typically 0.6 to 1.1 eV too narrow, and can close."], "caution": "Some of these results are doubtful; see the notes after them.", "values": {"electron_frohlich_coupling": 0.359, "electron_polaron_binding_meV": 8.1, "electron_polaron_mass_m_e": 0.13, "hole_frohlich_coupling": 1.01, "hole_polaron_binding_meV": 23, "hole_polaron_mass_m_e": 1.1, "mean_longitudinal_polar_phonon_meV": 22}, "structure": {"cell": {"a": 5.805, "c": 12.01}, "sites": [["Ag", "4d", 0, 0.5, 0.25], ["Cd", "2a", 0, 0, 0], ["Si", "2b", 0, 0, 0.5], ["Se", "8i", 0.2217, 0.2217, 0.3846]], "relaxed_in": "r²SCAN+rVV10", "starting_structure": "a calculated one, made by putting other elements into a structure from the Materials Project or the Crystallography Open Database and relaxing it with the learned potential PET-OMat"}, "ground_state": {"method": "r²SCAN+rVV10", "program": "dft", "energy_above_hull_meV_per_atom": 30, "magnetic_order": "none"}, "notes_on_the_results": {"notes": ["ε∞ is 7.22 and ε₀ is 10.2, and 1/ε∞ − 1/ε₀, as a mean over directions, is 0.0401. The longitudinal polar modes that screen most lie between 17 and 52 meV. One mean stands for them only roughly.", "Electrons, at Γ: the conductivity mass is 0.12, and α uses ⟨√m⟩² = 0.12. Summed over the polar modes, α is 0.36, and with a mean phonon of 22 meV the length √(ħ/2mω) is 37.9 Å. The polaron is bound by 8.1 meV, and its mass is 0.13.", "Holes, at the zone-boundary point k = (0.5, 0.5, 0): the conductivity mass is 0.83, and α uses ⟨√m⟩² = 1.1. Summed over the polar modes, α is 1.01, and with a mean phonon of 23 meV the length √(ħ/2mω) is 12.5 Å. The polaron is bound by 23.2 meV, and its mass is 1.1. With the band's anisotropy, the coupling is taken to add to the polaron's mass as α = 1.56 would in a round band. By direction and band, the masses run from about 0.41 to 11 or more, so one mass stands for them only roughly. Another valley at Γ, 0.07 eV further from the gap, is left out.", "With so narrow a calculated gap, ε∞ and a light band's mass can be far off, and the polarons' values with them."]}, "run_times": {"this_property": ["r²SCAN+rVV10 finite-difference Γ-point phonons with their ground state (8 atoms, 147 k-points): 78 s on 16 vCPUs (AMD EPYC).", "r²SCAN DFPT permittivity and Born charges with their ground state (8 atoms, 147 k-points, 8×8×8 k-mesh for the density and further k-points of its own for the field's response): 89 s on 16 vCPUs (AMD EPYC).", "r²SCAN+rVV10 single point with band energies, 4 runs (8 atoms, 147 k-points): from 12 s (bands at 3 k-points) to 23 s (bands at 49 k-points) on 4 vCPUs (AMD EPYC), summing to 68 s.", "Together these used 49 vCPU-minutes."]}}